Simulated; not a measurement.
{"material": "amorphous HfO₂", "defect": "C in place of Hf", "method": "These results are calculated by density functional theory, in the hybrid HSE06 unless a key names another functional. The film is modelled by 6 periodic cells, with no surface, which were chosen from 12 for a low energy and a wide gap. First the learned potential PET-MAD-S 1.6 quenched them from the melt at about 70 K/ps, with springs to keep hot anions from pairing. r²SCAN then aged each by keeping whichever of over 100 local disturbances lowered it, and r²SCAN+rVV10 relaxed it to zero stress. Plain r²SCAN then relaxed its atoms once more. Each site is a random Hf atom of a cell. The film only relaxes about the defect, and isn't melted or annealed with it, so an impurity that was there during growth may be bonded otherwise. Our plane-wave PAW DFT code relaxed each charge at fixed volume and spin, first in r²SCAN (500 eV) from distorted starts and from the neighbouring charges' structures, and then in HSE06 (450 eV) from the best of those, at Γ. Spin–orbit coupling and zero-point motion are left out. Charged cells have Kumagai and Oba's correction, and vertical levels that of Gake et al., both in our own code, with the film's dielectric constants from perturbation theory in r²SCAN, at Γ in one to three of its cells.", "known_error": "In our tests, mostly on vacancies, H and main-group guests in oxides and nitrides, a site's thermodynamic level in HSE06 moved by 0.05 eV in VASP at the same structures (root mean square), by 0.2 in a cell four times as large, and by 0.2 with 60% more starts, which moved a mean of six sites by 0.1. Most hardly moved, and a few by 1 eV or more. Those starts moved HSE06's vertical levels by 0.4 eV, and formation energies in both HSE06 and r²SCAN by 0.2, apart from two sites in Si₃N₄. Where we compared them, HSE06's gaps of such cells lay from about 1.5 eV under measured ones (SiO₂ and AlN) to about 1 over (Nb₂O₅), so whether a level near an edge is in a real film's gap isn't settled.", "check_against_measurements": "In HSE06, eleven vertical levels in amorphous oxides were 0.9 eV from measured absorption, photoemission and detrapping energies (root mean square), which misses our bar of 0.6, though an absorption also has the attraction that these leave out. The error in a change was 1.2 eV, against 2.1 for predicting none. HSE06's thermodynamic levels in two silicate glasses failed against redox potentials in melts: under 80% of pairs were in order, and changes were worse than predicting none. A melt compensates each charge and these cells don't, and the errors follow the defect's charge, by about 1 eV for each unit.", "definitions": "A level is the Fermi level at which two relaxed charges are equal in energy, whatever barrier lies between them. A vertical level keeps the atoms of its first charge, and has no attraction between electron and hole. Each method's edges are its own highest filled and lowest empty levels of the same cell with nothing added. They can be tail states, and they and the film's own traps can lie on the miscoordinated atoms that a fast quench leaves. U is the level at which a charge gains an electron less that at which it loses one. It is given only at sites where every carrier is on or beside the defect, and the spin on the C changes in both steps with no bond between anions made or broken, so its mean needn't be the difference of the mean levels. A carrier counts as spread if under about half of it lies in a sphere of 15 atoms' volume. So small a cell can't hold a shallow, hydrogen-like state. A state with no unpaired electron is spin-restricted. Each method has its own state of each charge, which is the lowest that it found, except that one with a spread carrier has to be 0.7 eV lower to count, and one with a carrier trapped elsewhere 0.5 eV. Charges that weren't tried can be lower, as the film itself can trap further carriers. A bond is any contact within 0.45 Å of the covalent radii's sum that no third atom bridges at over 80°. Formation energies have the Fermi level at the method's own valence edge, and exchange atoms with graphite and hcp Hf. They leave out what the glass itself gained, where undoing the defect shows a gain. If the C held all the change, its formal valence would be the charge plus 4. An atom's spin or share is that in its Voronoi cell.", "charges_tried": ["+1", "0", "−1", "−2"], "site": "2 of 6", "place_angstrom": [9.97, 4.2, 0.06], "bonds_of_the_Hf_that_was_there_in_r2scan": "O at 1.90, O at 2.02, O at 2.04, O at 2.06, O at 2.32, O at 2.38 Å", "the_host_cells_atoms_by_number_of_bonds_in_r2scan": {"Hf": {"6": 9, "7": 20, "8": 6, "9": 1}, "O": {"2": 1, "3": 37, "4": 32, "5": 2}}, "structure_before_relaxing_made_from_the_r2scan_host": {"lattice_angstrom": [[10.716, 0.198, -0.135], [0.195, 10.856, 0.181], [-0.131, 0.181, 10.721]], "positions_angstrom": {"Hf1": [1.67, 3.96, 5.41], "Hf2": [6.84, 9.04, 3.73], "Hf3": [1.4, 0.49, 5.13], "Hf4": [10.37, 1.7, 2.47], "Hf5": [6.75, 5.89, 2.44], "Hf6": [5.94, 1.47, 8.75], "Hf7": [9.3, 11.17, 10.78], "Hf8": [10.06, 5.91, 7.61], "Hf9": [9.34, 3.9, 4.69], "Hf10": [2.89, 4.46, 9.14], "Hf11": [5.9, 4.32, 7.35], "Hf12": [5.94, 4.17, 10.67], "Hf13": [2.96, 1.64, 7.52], "Hf14": [10.06, 9.2, 4.92], "Hf15": [5.26, 6.97, 9.06], "Hf16": [3.14, 9.58, 9.57], "Hf17": [7.66, 6.71, 5.67], "Hf18": [6.6, 9.41, 0.5], "Hf19": [2.44, 4.19, 1.81], "Hf20": [4.82, 9.37, 6.46], "Hf21": [1.61, 8.99, 2.24], "Hf22": [10.19, 6.52, 2.88], "Hf23": [7.77, 9.19, 8.01], "Hf24": [6.88, 1.93, 2.2], "Hf25": [0.23, 10.12, 8.13], "Hf26": [4.4, 6.13, 4.87], "Hf27": [4.11, 7.13, 1.28], "Hf28": [2.0, 7.46, 6.84], "Hf29": [1.72, 1.21, 0.14], "Hf30": [8.98, 7.84, 10.76], "Hf31": [9.47, 2.66, 7.6], "Hf32": [4.57, 2.64, 4.63], "Hf33": [1.31, 6.86, 10.36], "Hf34": [4.22, 10.75, 2.73], "Hf35": [7.54, 0.67, 5.51], "O36": [5.91, 6.32, 6.53], "O37": [1.08, 9.46, 6.24], "O38": [8.3, 10.36, 4.19], "O39": [10.89, 7.74, 1.1], "O40": [1.42, 5.94, 8.25], "O41": [3.9, 3.96, 0.49], "O42": [8.36, 4.91, 6.44], "O43": [4.77, 8.72, 10.52], "O44": [1.63, 2.27, 1.87], "O45": [2.92, 12.92, 5.52], "O46": [9.86, 4.17, 8.78], "O47": [5.77, 6.01, 0.48], "O48": [3.08, 4.05, 3.8], "O49": [10.38, 2.18, 0.23], "O50": [2.34, 2.45, 9.4], "O51": [8.77, 2.79, 3.06], "O52": [10.02, 6.48, 9.68], "O53": [5.26, 10.09, 4.49], "O54": [4.22, 5.5, 7.98], "O55": [8.57, 6.46, 1.55], "O56": [6.48, 1.84, 4.32], "O57": [3.57, 8.38, 7.98], "O58": [6.67, 10.97, 7.29], "O59": [7.33, 10.84, 9.79], "O60": [0.13, 5.08, 4.43], "O61": [7.0, 8.8, 5.87], "O62": [0.42, 2.4, 4.34], "O63": [8.83, 2.14, 5.75], "O64": [1.35, 4.74, 10.56], "O65": [10.68, 10.97, 4.02], "O66": [6.36, 8.0, 1.96], "O67": [7.37, 2.75, 7.96], "O68": [8.59, 9.35, 1.06], "O69": [3.64, 8.67, 2.54], "O70": [2.53, 3.62, 7.25], "O71": [4.54, 1.8, 2.78], "O72": [8.55, 0.98, 1.52], "O73": [10.65, 4.05, 6.44], "O74": [2.51, 5.83, 5.66], "O75": [3.22, 0.0, 0.67], "O76": [6.55, 5.36, 8.98], "O77": [4.63, 5.95, 2.85], "O78": [8.79, 7.82, 4.11], "O79": [1.26, 8.44, 8.75], "O80": [4.18, 0.38, 8.78], "O81": [0.54, 10.55, 1.32], "O82": [3.32, 10.74, 6.54], "O83": [2.19, -0.24, 3.37], "O84": [8.21, 5.38, 3.88], "O85": [5.37, 4.34, 5.25], "O86": [2.31, 6.24, 1.68], "O87": [6.34, 3.89, 2.11], "O88": [6.27, 7.04, 4.18], "O89": [4.9, 2.24, 6.76], "O90": [5.87, 8.63, 8.04], "O91": [10.81, 4.87, 1.8], "O92": [6.27, 1.91, 0.17], "O93": [0.72, 1.14, 7.0], "O94": [8.09, 4.01, 0.23], "O95": [6.27, 10.57, 2.16], "O96": [10.72, 7.36, 6.23], "O97": [2.37, 8.43, 0.4], "O98": [3.75, 7.97, 5.53], "O99": [9.25, 10.14, 6.7], "O100": [8.51, 7.34, 7.49], "O101": [0.61, 8.02, 3.7], "O102": [9.55, 9.42, 9.36], "O103": [4.92, 3.32, 8.99], "O104": [7.22, 8.08, 9.89], "O105": [3.35, 6.57, 10.04], "O106": [1.63, 10.9, 9.43], "O107": [9.58, 1.03, 8.72], "C108": [9.97, 4.2, 0.06]}}, "gap_in_hse06_ev": 5.43, "gap_in_r2scan_ev": 4.33, "levels": [{"charges": "+1/0", "above_valence_edge_in_hse06_ev": 1.31, "below_conduction_edge_in_hse06_ev": 4.12, "above_valence_edge_in_r2scan_ev": 0.6, "notes_on_hse06": ["Here a carrier lies mainly on the film's atoms beyond the defect's first neighbours at charge +1, in a trap that the film has anyway or that the defect made."]}, {"charges": "0/−1", "above_valence_edge_in_hse06_ev": 4.76, "below_conduction_edge_in_hse06_ev": 0.67, "above_valence_edge_in_r2scan_ev": 3.8}, {"charges": "−1/−2", "above_valence_edge_in_hse06_ev": 2.53, "below_conduction_edge_in_hse06_ev": 2.91, "above_valence_edge_in_r2scan_ev": 1.82}, {"charges": "0/−2", "above_valence_edge_in_hse06_ev": 3.64, "below_conduction_edge_in_hse06_ev": 1.79, "above_valence_edge_in_r2scan_ev": 2.81}], "vertical_levels": [{"from_charge": "−1", "to_charge": "0", "above_valence_edge_in_hse06_ev": 0.37, "below_conduction_edge_in_hse06_ev": 5.06}, {"from_charge": "−1", "to_charge": "−2", "above_valence_edge_in_hse06_ev": 4.62, "below_conduction_edge_in_hse06_ev": 0.82}, {"from_charge": "−2", "to_charge": "−1", "above_valence_edge_in_hse06_ev": 0.75, "below_conduction_edge_in_hse06_ev": 4.68}], "u_by_charge_in_hse06_ev": {"−1": -2.24}, "states_in_hse06": [{"charge": "+1", "unpaired_electrons": 1, "carriers": "some trapped elsewhere in the film", "lowest_of_the_charges_tried_at_fermi_levels": "below 1.31 eV", "formation_energy_in_r2scan_ev": 6.92, "correction_included_in_hse06_ev": -0.26, "bonds_of_the_added_C": "O at 1.22, O at 1.31, O at 1.32 Å", "atoms_with_most_spin": [{"atom": "O91", "spin": 0.77, "from_the_added_atom_angstrom": 3.3, "bonds": "Hf at 2.10, Hf at 2.25 Å"}, {"atom": "O60", "spin": 0.22, "from_the_added_atom_angstrom": 5.2, "bonds": "Hf at 2.05, Hf at 2.08, Hf at 2.17 Å"}], "other_minima": [{"uncorrected_energy_over_this_in_hse06_ev": 0.56, "unpaired_electrons": 1}], "unpaired_electrons_tried_in_either_method": [1], "starts": {"HSE06": 3, "r²SCAN": 10}, "largest_force_ev_per_angstrom": 0.015, "relaxed_positions_of_atoms_that_moved_over_0.15_angstrom": {"Hf7": [9.27, 11.01, 10.79], "Hf30": [8.97, 7.67, 10.72], "O46": [9.82, 3.92, 9.1], "O49": [10.32, 2.45, 0.15], "O52": [10.1, 6.6, 9.51], "O87": [6.5, 3.9, 1.97], "O91": [11.0, 4.85, 2.14], "O94": [8.57, 3.82, 0.13], "C108": [9.57, 3.37, -0.41]}}, {"charge": "0", "unpaired_electrons": 0, "lowest_of_the_charges_tried_at_fermi_levels": "above 1.31 eV and below 3.64 eV", "formation_energy_in_r2scan_ev": 7.52, "bonds_of_the_added_C": "O at 1.22, O at 1.32, O at 1.32 Å", "unpaired_electrons_tried_in_either_method": [0], "starts": {"HSE06": 1, "r²SCAN": 12}, "largest_force_ev_per_angstrom": 0.012, "relaxed_positions_of_atoms_that_moved_over_0.15_angstrom": {"Hf7": [9.29, 10.99, 10.82], "Hf12": [5.72, 4.13, 10.69], "Hf13": [3.1, 1.69, 7.5], "Hf19": [2.26, 4.26, 1.8], "Hf30": [8.98, 7.64, 10.76], "O46": [9.79, 3.89, 9.16], "O49": [10.31, 2.41, 0.19], "O52": [10.09, 6.61, 9.49], "O60": [-0.05, 5.15, 4.7], "O73": [10.63, 4.03, 6.66], "O84": [8.06, 5.32, 3.98], "O87": [6.46, 3.9, 1.98], "O91": [11.08, 4.9, 2.13], "O93": [0.55, 1.11, 6.98], "O94": [8.57, 3.78, 0.2], "C108": [9.56, 3.35, -0.36]}}, {"charge": "−1", "unpaired_electrons": 1, "carriers": "on or beside the defect", "formation_energy_in_r2scan_ev": 11.32, "correction_included_in_hse06_ev": 0.39, "bonds_of_the_added_C": "O at 1.20, O at 1.26 Å", "atoms_with_most_spin": [{"atom": "C108", "spin": 0.58}, {"atom": "O94", "spin": 0.19, "from_the_added_atom_angstrom": 1.2, "bonds": "C at 1.20, Hf at 2.48 Å"}], "unpaired_electrons_tried_in_either_method": [1], "starts": {"HSE06": 1, "r²SCAN": 12}, "largest_force_ev_per_angstrom": 0.014, "relaxed_positions_of_atoms_that_moved_over_0.15_angstrom": {"Hf8": [10.13, 6.06, 7.54], "Hf12": [5.63, 4.14, 10.75], "Hf19": [2.21, 4.28, 1.83], "Hf26": [4.26, 6.08, 4.77], "Hf31": [9.23, 2.8, 7.76], "O36": [5.91, 6.42, 6.79], "O46": [9.37, 4.48, 9.08], "O49": [10.39, 1.88, 0.2], "O52": [10.16, 6.86, 9.4], "O58": [6.77, 11.06, 7.36], "O60": [-0.1, 5.14, 4.81], "O63": [8.81, 2.13, 5.93], "O67": [7.25, 2.83, 8.1], "O73": [10.59, 4.04, 6.8], "O76": [6.42, 5.26, 9.09], "O79": [1.37, 8.54, 8.66], "O81": [0.56, 10.4, 1.41], "O90": [5.89, 8.8, 8.11], "O91": [11.04, 4.9, 2.21], "O93": [0.92, 1.07, 6.99], "O94": [8.23, 3.88, 0.15], "O96": [10.74, 7.52, 6.28], "O103": [4.77, 3.25, 8.99], "C108": [8.85, 4.58, -0.6]}}, {"charge": "−2", "unpaired_electrons": 0, "carriers": "on or beside the defect", "lowest_of_the_charges_tried_at_fermi_levels": "above 3.64 eV", "formation_energy_in_r2scan_ev": 13.14, "correction_included_in_hse06_ev": 0.99, "bonds_of_the_added_C": "O at 1.24, O at 1.35, Hf at 2.46 Å", "unpaired_electrons_tried_in_either_method": [0, 2], "starts": {"HSE06": 1, "r²SCAN": 19}, "largest_force_ev_per_angstrom": 0.051, "relaxed_positions_of_atoms_that_moved_over_0.15_angstrom": {"Hf8": [10.15, 6.06, 7.57], "Hf9": [9.2, 3.81, 4.84], "Hf12": [5.72, 4.15, 10.73], "Hf15": [5.23, 7.02, 8.86], "Hf18": [6.73, 9.29, 0.5], "Hf19": [2.26, 4.27, 1.83], "Hf26": [4.24, 6.08, 4.79], "Hf30": [8.97, 7.45, 10.77], "Hf31": [9.17, 2.91, 7.88], "O36": [5.86, 6.47, 6.76], "O39": [10.88, 7.55, 1.08], "O42": [8.13, 4.78, 6.53], "O46": [9.3, 4.64, 9.08], "O47": [5.86, 5.97, 0.6], "O49": [10.4, 1.86, 0.24], "O52": [10.24, 6.99, 9.33], "O54": [4.11, 5.46, 7.87], "O55": [8.58, 6.36, 1.78], "O58": [6.82, 11.09, 7.39], "O60": [-0.16, 5.13, 4.84], "O62": [0.33, 2.49, 4.44], "O63": [8.8, 2.14, 6.02], "O67": [7.19, 2.85, 8.16], "O68": [8.67, 9.15, 0.99], "O73": [10.54, 4.05, 6.82], "O74": [2.35, 5.88, 5.58], "O76": [6.35, 5.31, 9.05], "O78": [8.74, 7.77, 4.25], "O79": [1.41, 8.59, 8.63], "O81": [0.57, 10.36, 1.4], "O84": [8.03, 5.26, 4.03], "O90": [5.88, 8.85, 8.1], "O91": [11.11, 4.9, 2.26], "O93": [0.97, 1.06, 6.98], "O94": [8.12, 4.03, 0.05], "O96": [10.74, 7.54, 6.28], "O102": [9.55, 9.55, 9.26], "O103": [4.77, 3.27, 9.0], "C108": [8.78, 4.9, -0.55]}}]}